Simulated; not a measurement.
{"formula": "TiNb2C2", "space_group": "C2/c", "property": "orbital make-up of the electronic states", "method": {"name": "r²SCAN, with Löwdin's projections of the states", "program": "our DFT code", "known_error": "In our tests on 61 crystals, our DFT code and VASP agreed within 0.05 eV on a centre and 1 point on a share nine times in ten, but another choice of orbitals often changes a share by 10 to 60% of itself, and typically moves a centre by 0.1 eV, or by 0.3 for an early metal's d and 0.7 for a metal's p."}, "notes": ["Our DFT code projects the states on free atoms' orbitals, made orthogonal by Löwdin's method, and our own script averages over energy, so counts and shares are approximate.", "A shell's centre is the mean energy of the middle 80% of its filled states, over all its element's atoms, and its marks are the means around their 10% and 90% points. Its count includes its share of the bonds, so a formally empty shell has one too.", "Energies are from the Fermi level, and states are counted down to −17 eV. A shell may have gaps between its marks, so its centre is a mean and needn't be a level. Weight in a distant band can pull a mark far out, and the centre too.", "Densities of states are of both spins, and are converged to about 5%, except beside narrow peaks and in dips. Those at the Fermi level are averaged over about 0.1 eV, so beside a steep edge they take in its tail.", "The rest of the states lies in shells that aren't named, such as most elements' outer s, or in no orbital, as between the atoms. Most metals' empty p shells aren't projected on, so their neighbours' counts and shares take in part of that weight."], "values": {"filled_shells": {"Ti 3d": {"electrons_per_atom": 2.8, "centre_eV": -2.63, "lower_mark_eV": -7.0, "upper_mark_eV": -0.5}, "Nb 4d": {"electrons_per_atom": 4.0, "centre_eV": -3.11, "lower_mark_eV": null, "upper_mark_eV": -0.6}, "C 2p": {"electrons_per_atom": 3.3, "centre_eV": -4.04, "lower_mark_eV": -5.7, "upper_mark_eV": -2.4}}, "states_at_the_fermi_level_per_eV_per_atom": 0.66, "mean_states_per_eV_per_atom_in_ranges_from_the_fermi_level": {"−1.5 to 0 eV": 0.47, "−0.3 to 0 eV": 0.49, "0 to 0.3 eV": 0.59, "0 to 1.5 eV": 0.46}, "shares_at_the_fermi_level_percent": {"Nb 4d": 61, "Ti 3d": 28, "C 2p": 6, "the rest": 5}, "states_at_the_fermi_level_per_eV_per_atom_of_its_element": {"Ti 3d": 0.92, "Nb 4d": 1.01, "C 2p": 0.1}}, "structure": {"cell": {"a": 5.373, "b": 9.43, "c": 5.378, "beta": 109.03}, "sites": [["Ti", "4e", 0, 0.0684, 0.25], ["Nb", "4e", 0, 0.4308, 0.25], ["Nb", "4e", 0, 0.7517, 0.25], ["C", "8f", 0.2457, 0.0829, 0.0015]], "relaxed_in": "r²SCAN", "starting_structure": "a calculated one from the Alexandria database"}, "ground_state": {"method": "r²SCAN", "program": "our DFT code", "energy_above_hull_meV_per_atom": 53, "magnetic_order": "none"}, "notes_on_the_results": {"notes": ["Part of Nb 4d lies far down, among the s bands, which pull its lower mark down to −8.1 eV, so that isn't given as a value.", "Within 1.5 eV of the Fermi level the density of states, per eV and atom and averaged over about 0.1 eV, is highest (0.68) at +0.05 eV. Within 1.5 eV of the Fermi level it is lowest (0.34) at −0.55 eV."]}, "run_times": {"this_property": ["Our DFT code, r²SCAN single point with density of states (10 atoms, 448 k-points, 2,925-point k-mesh for the density of states): 36 s on 16 vCPUs (AMD EPYC)."]}}